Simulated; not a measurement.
{"formula": "P4O10", "space_group": "R3c", "property": "an error bar on a formation energy", "method": {"name": "BEEF-vdW's ensemble, starting from the crystal as relaxed in r²SCAN+rVV10", "program": "VASP 6.6.1", "settings": {"compare": "elements"}, "run_in": "BEEF-vdW", "as_run": ["Energies in BEEF-vdW, by VASP. Each spread is one standard deviation over its ensemble of functionals, with the structures and densities held.", "The crystal was relaxed again in BEEF-vdW, and its volume grew by 13.1%."], "by_quantity": ["formation energy: BEEF-vdW, with its ensemble's spread"], "in_general": "The crystal, its elements and competing phases are relaxed in BEEF-vdW, which has an ensemble of variants (Wellendorff et al., 2012). All variants are GGAs with the same dispersion, so their spread misses shared errors. Of our 124 nonmagnetic compounds, 65% had a measured enthalpy within one spread. BEEF-vdW's formation enthalpies averaged 0.18 eV per atom too shallow for insulators, 0.12 for carbides, nitrides and borides, and about right for intermetallics. VASP gives the energies, their parts, forces and stresses, and ASE makes the ensemble's members from the parts. Our own scripts step the structures to their minima, take differences between phases, and work out the members' spread and shares."}, "notes": ["Energies in BEEF-vdW, by VASP. Each spread is one standard deviation over its ensemble of functionals, with the structures and densities held.", "It wasn't set against any competing phase."], "caution": "Some of these results are doubtful; see the notes after them.", "values": {"formation_energy_in_BEEF-vdW_in_eV_per_atom": "-1.895 (relaxed again to a volume 13% larger than its ground state's)", "spread_of_the_formation_energy_over_BEEF-vdW's_ensemble_in_eV_per_atom": "0.141 (relaxed again to a volume 13% larger than its ground state's)"}, "structure": {"cell": {"a": 9.924, "c": 13.397}, "sites": [["P", "6a", 0, 0, 0], ["P", "18b", 0.0054, 0.1658, 0.1714], ["O", "6a", 0, 0, 0.3927], ["O", "18b", 0.0071, 0.1485, 0.0525], ["O", "18b", 0.0098, 0.3047, 0.2073], ["O", "18b", 0.1475, 0.005, 0.7043]], "relaxed_in": "r²SCAN+rVV10", "starting_structure": "a measured one from the Crystallography Open Database"}, "notes_on_the_results": {"notes": ["The crystal was relaxed again in BEEF-vdW, and its volume grew by 13.1%.", "Formation energy: −1.895 eV per atom, with a spread of 0.141, from black P (space group Cmce; measured enthalpies usually start from red P or else from white P, which lies higher) and O₂ molecules.", "In BEEF-vdW the crystal relaxed again to a volume 13% larger than its ground state's. So a difference from a value for the ground state's structure may be partly the structure's."], "on_the_method": {"uncertainty_of_the_calculation": {"formation energy": "0.14 eV per atom"}}}, "run_times": {"this_calculation": ["VASP, BEEF-vdW single point (28 atoms, 3×3×3 k-mesh, light settings): 27 s on 32 vCPUs (Intel Xeon).", "The learned potential PET-OMat, finite-difference Hessian to precondition DFT's relaxation, 2 runs (28 atoms): 11 s each on 4 vCPUs (Intel Xeon).", "VASP, BEEF-vdW relaxation, 2 runs (28 atoms): 3.2 min (54 k-points, 3 steps) and 5.9 min (3×3×3 k-mesh, 6 steps) on 32 vCPUs.", "VASP, BEEF-vdW single point with its error ensemble (28 atoms, 54 k-points): 80 s on 32 vCPUs (Intel Xeon).", "VASP, BEEF-vdW single point with its error ensemble, 2 runs: 27 s (4 atoms, 216 k-points) and 4.4 min (2 atoms, 1 k-point, spin-polarised) on 16 vCPUs (AMD EPYC).", "Together these used 7.1 vCPU-hours."]}}